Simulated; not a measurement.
{"molecule": "CF3CHFCF3", "what": "The cross section and rate for the ionisation of 1,1,1,2,3,3,3-heptafluoropropane by electrons, with its polarisability, in the gas", "formula": "C3HF7", "smiles": "FC(F)(F)C(F)C(F)(F)F", "about": "Each species is calculated as one molecule in vacuum, in its lowest form found. Molecules are chosen to fill series, and some have never been made.", "series": ["The ions of fluoropropanes, in the gas"], "method": {"structure": "The lowest form found of the neutral, a singlet, from starts that the learned potential OrbMol-v2 proposed. It was relaxed in ωB97X-D3(BJ), in PySCF.", "cross_section": "The binary-encounter-Bethe (BEB) model of Kim and Rudd (Phys. Rev. A 50, 3954), a formula with no fitted constant, on the binding and kinetic energies of Hartree–Fock orbitals from PySCF 2.15.1. Those are in def2-TZVP. The level with the largest share (99%) of the orbital that ωB97X-D3(BJ)'s ion lacks is moved to ωB97M-V's vertical ionisation energy, as is any that lies above that, and the others keep Hartree–Fock's energies, which are often too deep. The rates depend strongly on those levels, so they're rougher than the peak. It's the total over all the ions that a collision gives, but leaves out excitation followed by autoionisation. Orbitals of like energies are listed together.", "on_G₀W₀'s_levels": "The same sum, on ωB97X-D3(BJ)'s orbitals in that basis, with their binding energies from PySCF's G₀W₀ (density-fitted, by analytic continuation), and with no level moved. Each estimates a band of the photoelectron spectrum, without spin–orbit coupling, though beyond about 20 eV a real band often breaks up into satellites. Levels that DFT puts deeper than 40 eV only keep DFT's energies, and are marked so. A level's make-up is Löwdin's, in the free atoms' orbitals.", "dipole_and_polarisability": "ωB97M-V without its VV10 term, in PySCF, with all electrons in x2c-TZVPPall and diffuse functions. The polarisability is the electronic part alone, from the dipole in small static fields."}, "checks_against_measurements": ["On 13 measured peak cross sections of main-group molecules (etchants, CO2 and halides of Si, Ga, Ge and Sn), BEB on Hartree–Fock's levels is off by a mean of 1.54 Å² (20.6%), and it misses the limits that were set beforehand (20% in values, 50% in their differences, and 85% of those with the right sign). Its mean signed error is -9.8%, and its largest is 3.71 Å². Its differences between related molecules are 38% off, and 10 of the 11 that are clearly not zero have the right sign. On those 13, BEB on G₀W₀'s levels is off by 22.7%, and misses the limits too. On 7 more (alcohols, oxides of nitrogen and C2H2), which are too few to judge, the two are off by 12.5% and 20.6%, or 16.1% and 19.5% with a rough value for SiMe4.", "The rates, and the cross sections away from the peak, aren't checked.", "On 240 measured photoelectron bands up to 20 eV, of 50 small closed-shell molecules with no metal (matched in order), G₀W₀ is off by a mean of 0.24 eV (1.6%) and at most 1.0 eV, which passes the limit of 3% that was set beforehand. On 58 measured first bands of closed shells, many with heavy atoms, G₀W₀ is off by a mean of 0.15 eV (1.3%) and at most 0.5 eV, which passes the limit of 3% that was set beforehand. Radicals' aren't checked.", "On 16 measured polarisabilities (of hydrides, halides, three metallocenes and OsO4), ωB97M-V is off by a mean of 0.31 Å³ (3.6%), which passes the limit of 6% that was set beforehand, as do its trends. Its mean signed error is -2.2%, and its largest is 0.93 Å³. Its differences between related molecules are 11% off, and 23 of the 23 that are clearly not zero have the right sign."], "doubts": ["Some of these results are doubtful; see the notes after them."], "vertical_ionisation_energy_eV": {"ωB97M-V": 13.51, "PBE0-D3(BJ)": 13.2, "r²SCAN-D4": 12.66, "B2GP-PLYP-D3(BJ)": 13.63, "CCSD(T)": 13.91}, "Hartree–Fock_orbitals_[binding_eV,kinetic_eV,electrons]": [[15.7, 76.4, 2, "moved to the ionisation energy"], [16.1, 64.5, 2], [18.5, 94.5, 6], [18.9, 88.5, 8], [19.7, 86.8, 4], [20.1, 83.9, 6], [21.0, 71.8, 2], [22.2, 71.8, 2], [23.0, 75.9, 4], [23.5, 71.5, 4], [23.8, 64.3, 2], [25.8, 75.1, 2], [27.5, 76.3, 2], [30.8, 57.5, 2], [45.3, 104.0, 10], [47.9, 90.8, 4], [312.8, 436.3, 6], [717.4, 1013.4, 14]], "BEB_cross_section_Å²": {"15 eV": 0.0547, "20 eV": 0.5, "30 eV": 3.35, "50 eV": 7.36, "70 eV": 9.3, "100 eV": 10.4, "200 eV": 9.98, "500 eV": 6.8, "1000 eV": 4.39}, "its_peak": {"eV": 126, "Å²": 10.6}, "BEB_rate_coefficient_for_Maxwellian_electrons_m³_per_s": {"kT = 2 eV": {"value": 1.2e-17, "with_the_methods'_highest_and_lowest_ionisation_energies": [1e-17, 1.7e-17]}, "kT = 3 eV": {"value": 2.3e-16, "with_the_methods'_highest_and_lowest_ionisation_energies": [2.1e-16, 2.7e-16]}, "kT = 5 eV": {"value": 3.2e-15, "with_the_methods'_highest_and_lowest_ionisation_energies": [3.1e-15, 3.5e-15]}, "kT = 10 eV": {"value": 3.3e-14, "with_the_methods'_highest_and_lowest_ionisation_energies": [3.2e-14, 3.4e-14]}}, "on_G₀W₀'s_levels": {"G₀W₀_levels_[binding_eV,kinetic_eV,electrons,make-up]": [[14.0, 82.1, 2, "68% F 2p, 25% C 2p"], [14.5, 73.1, 2, "63% F 2p, 21% C 2p"], [16.0, 96.8, 4, "100% F 2p"], [16.3, 94.8, 4, "99% F 2p"], [16.7, 89.0, 6, "95% F 2p"], [17.0, 87.6, 2, "96% F 2p"], [17.6, 84.9, 8, "98% F 2p"], [19.0, 65.4, 2, "62% F 2p, 25% C 2p"], [20.0, 71.6, 2, "69% F 2p, 21% C 2p"], [20.8, 76.9, 4, "73% F 2p"], [21.3, 75.8, 2, "71% F 2p"], [21.5, 65.8, 4, "58% F 2p, 30% C 2p"], [23.3, 78.3, 2, "60% F 2p"], [24.6, 78.7, 2, "45% F 2p, 20% F 2s"], [27.2, 59.3, 2, "38% C 2s, 26% C 2p"], [39.1, 104.2, 10, "81% F 2s"], [40.3, 89.0, 4, "67% F 2s, 22% C 2s", "DFT's"], [286.1, 435.8, 6, "99% C 1s", "DFT's"], [675.4, 1012.8, 14, "100% F 1s", "DFT's"]], "BEB_cross_section_Å²": {"15 eV": 0.0453, "20 eV": 1.17, "30 eV": 4.86, "50 eV": 9.4, "70 eV": 11.5, "100 eV": 12.5, "200 eV": 11.7, "500 eV": 7.86, "1000 eV": 5.04}, "its_peak": {"eV": 118, "Å²": 12.6}, "BEB_rate_coefficient_for_Maxwellian_electrons_m³_per_s": {"kT = 2 eV": 2.1e-17, "kT = 3 eV": 4e-16, "kT = 5 eV": 5.2e-15, "kT = 10 eV": 4.6e-14}, "agreement": "Its first level, at 14.04 eV, is 4% above ωB97M-V's vertical ionisation energy. Its peak is 19% above that on Hartree–Fock's levels, and its rate at kT = 3 eV is 76% above theirs."}, "in_ωB97M-V": {"dipole_moment_D": 1.41, "mean_polarisability_Å³": 6.67}, "atoms_in_ωB97X-D3(BJ)_Å": "F 0.000 0.000 0.000; C -0.997 0.660 -0.602; F -0.900 0.447 -1.920; F -0.834 1.961 -0.366; C -2.336 0.128 -0.068; F -2.350 0.291 1.288; C -3.583 0.817 -0.644; F -3.612 2.121 -0.374; F -3.640 0.653 -1.971; F -4.674 0.256 -0.108; H -2.396 -0.936 -0.313", "notes_on_the_results": {"doubts": ["ωB97M-V is 0.40 eV from CCSD(T) for the vertical ionisation energy, so the main value is unsure."]}, "run_times": ["ωB97X-D3(BJ) relaxations of a neutral species, with its vibrations, and its single points in four functionals and with spin–orbit coupling, and its ions at that structure, its Hartree–Fock orbitals and its dipole in small fields, in PySCF (11 atoms): 1,203 s on 8 vCPUs (AMD EPYC).", "ωB97X-D3(BJ) single points of a neutral and its cation, with the neutral's Hartree–Fock orbitals and G0W0 levels, in PySCF (11 atoms): 66 s on 8 vCPUs (AMD EPYC)."]}